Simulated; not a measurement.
{"formula": "ErYO2(CN2)", "space_group": "P3m1", "property": "refractive index and optical absorption", "method": {"name": "r²SCAN by independent particles, moved to HSE06's gap, without excitons, local fields, phonons or spin–orbit coupling", "program": "our DFT code", "known_error": "We have no test with 4f electrons held in the core, and in our tests on 54 other crystals with direct gaps over 1.2 eV, it missed the refractive index measured below the gap by 3% on average."}, "notes": ["Local fields, which are strong in a molecule or a molecular ion, would lower the index most along its bonds, and can halve the birefringence, though they hardly changed a carbonate's. The 4f electrons of Er are held in the core, so every transition from or to them is missing, and the real crystal can absorb light below these onsets.", "The remaining notes are on the crystal's structure and ground state.", "Er is calculated as trivalent, with its 4f electrons held in the core, so their moment and levels are left out. Its PAW file is pslibrary's, regenerated with an added f projector that was set by agreement with VASP.", "The gap in r²SCAN is usually too narrow, but the 4f levels that are left out, above all Pr's and Tb's, can really lie inside a wide gap, and make the real one narrower still."], "structure": {"cell": {"a": 3.682, "c": 8.145}, "sites": [["Er", "1a", 0, 0, 0], ["Y", "1b", "1/3", "2/3", 0.3537], ["C", "1c", "2/3", "1/3", 0.6777], ["O", "1a", 0, 0, 0.2768], ["O", "1b", "1/3", "2/3", 0.0711], ["N", "1c", "2/3", "1/3", 0.5269], ["N", "1c", "2/3", "1/3", 0.8282]], "relaxed_in": "r²SCAN", "starting_structure": "a calculated one from the Open Quantum Materials Database"}, "values": {"refractive_index_at_long_wavelengths": 1.94, "electronic_permittivity": 3.78, "refractive_index_at_589_nm": 1.98, "refractive_index_at_589_nm_by_polarisation": {"across c": 1.85, "along c": 2.21}, "birefringence_at_long_wavelengths": 0.326, "birefringence_at_589_nm": 0.356, "abbe_number": 38, "onset_of_direct_absorption_at_1_per_μm_eV": 6.01, "onset_above_band_gap_eV": 0.79, "onset_of_direct_absorption_at_10_per_μm_eV": 6.32, "direct_absorption_at_589_nm_per_μm": 0, "efficiency_of_an_ideal_solar_cell_0.5_μm_thick_by_direct_absorption_percent": 0.0}, "ground_state": {"method": "r²SCAN", "program": "our DFT code", "energy_above_hull_meV_per_atom": 1, "magnetic_order_without_4f_moments": "none"}, "notes_on_the_results": {"notes": ["Every transition is moved up by 0.83 eV, which makes the least direct gap 5.23 eV, as in HSE06. That is also its band gap, to within 0.02 eV.", "The transition across r²SCAN's least direct gap, at Γ, is forbidden or nearly so: its Kane energy 2|p|²/m is under 0.01 eV. The first transition at that point whose mean Kane energy is 1 eV or more lies 0.78 eV higher.", "Direct absorption that is under 1 per μm, but can still matter in a thick piece, begins at the least direct gap of 5.23 eV.", "Some polarisation reaches 1 per μm at 5.97 eV, and at 6.11 eV all of them do, a spread of 0.14 eV. By axis, it is first reached at 6.11 eV across c and 5.97 eV along c.", "Up to 12 eV, the mean ε₂, smoothed by 0.1 eV, has peaks of 6.9 at 7.5 eV, 6.4 at 8.5 eV and 4.3 at 10.0 eV.", "The onsets share the error of HSE06's gap. In our tests on crystals other than halides to which it gave 4 to 6 eV, HSE06 missed 14 measured band gaps by 0.4 eV on average, nearly always too narrow, and 28 edges of absorption by as much, either way."]}, "run_times": {"this_property": ["Our DFT code, HSE06 single point with band energies (7 atoms, 75 k-points, bands at 5 k-points): 30 s on 16 vCPUs (Intel Xeon).", "Our DFT code, r²SCAN single point with independent-particle optics (7 atoms, 243 k-points, 56 bands, k·p interpolation between the k-points): 28 s on 4 vCPUs (Intel Xeon).", "Our DFT code, r²SCAN single point with independent-particle optics (7 atoms, 243 k-points, 1 k-point for the optics, 23 empty bands): 12 s on 4 vCPUs (Intel Xeon).", "Together these used 11 vCPU-minutes."]}}